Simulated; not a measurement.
{"title": "H₂O(g) + Cl* → OH* + HCl(g), at a surface Ga atom on otherwise H-covered GaN(0001)", "sort": "exchange with a surface group", "process": "epitaxy on GaN from the vapour, or its doping, pretreatment or contamination", "equation": "H₂O(g) + Cl* → OH* + HCl(g)", "surface": "H-covered GaN(0001): the face that ends in Ga. Three top atoms in four bear H, except at the reacting site. The site is two neighbouring top atoms (Ga and Ga), of which the first bears Cl and the second H. The step takes place at the first of those two atoms. In the equation, * marks a group on the surface.", "molecules": ["water"], "series": [{"series": "exchange with a surface group, as the reaction changes (crystal: GaN; face: (0001); cover of the other sites: H; other atom's group: H; at a surface Ga atom, with one top atom in four uncovered)", "what_changes": "the reaction", "here": "H₂O(g) + Cl* → OH* + HCl(g)"}, {"series": "exchange with a surface group, as the crystal changes (reaction: H₂O(g) + Cl* → OH* + HCl(g); face: (0001); cover of the other sites: H; other atom's group: H)", "what_changes": "the crystal", "here": "GaN, at a surface Ga atom, with one top atom in four uncovered"}], "method": {"slab": "The slab has 8 atomic layers, and was built at the bulk's r²SCAN+rVV10 lattice constants. Its lowest two layers are held, as is the underside's ending of H on three dangling bonds in four and BF₃ on the fourth. The top's reconstruction and cover were chosen, and weren't tested against others. For this record DFT relaxed all but the 45 held atoms of the slab's 126 (Ga₄₈B₃N₄₈H₁₇ClF₉), in a periodic cell of 11.01 by 11.01 Å at 120° (1.05 nm²) that is 25 Å high.", "dft": "Plane-wave PAW DFT in our DFT code, with a cutoff of 570 eV (around which the plane waves fade out), a 2×2 mesh of k-points shifted from Γ by 0.5 and 0.5 of a step, Gaussian smearing of 0.02 eV and a dipole correction. Each gas is one molecule in a box, at the same cutoff. Structures were converged on r²SCAN+rVV10's own forces, to 0.03 eV/Å unless a doubt says otherwise, by our optimiser, in which a learned potential only chooses the next point. Each energy is then a single point with a search for lower electronic states, magnetic ones included. The values in HSE06-D3(BJ), rev-vdW-DF2, RPBE and ωB97M-V are such single points on r²SCAN+rVV10's structures, and not those methods' own minima or saddles. RPBE has no dispersion term, so can put a state that dispersion binds, as it does a large adsorbed molecule, far too high. The values on a finer k-mesh are single points on the same structures. VASP 6.6.1 repeated r²SCAN+rVV10's single points, with its own PAW datasets and a cutoff of 600 eV.", "search": "Paths were searched with the potential PET-MAD (PET-MAD-S 1.6, learned from r²SCAN without spin), with D3(BJ) added. From 1 choice of reacting atoms it relaxed 80 poses with the bonds half made, tried to climb from 8 of them to saddles, and drove the bonds from 10 other starts, and found 10 paths, repeats included. One of the lowest paths was then tried in DFT. A lower path, or another reaction altogether, may exist. Any barrier between the gas and the path's start wasn't searched for in DFT.", "zero_point_terms": "They are harmonic, from the vibrations of 8 atoms at and around the reacting bonds, with all the others held. Each is for r²SCAN+rVV10's own states, and needn't suit a method whose value is between others."}, "known_errors": ["This sort of step hasn't been checked against measurements. Where 17 of our saddles' energies from the gas were set against experiments, mostly for small molecules on silicon and metals, r²SCAN+rVV10 was off by 0.38 eV on average (70% of their mean size), and too low in 16. On the same structures the error was 0.30 eV (55%) in rev-vdW-DF2, 0.28 eV (51%) in RPBE.", "In 94 random steps of this kind, a second search with two to four times the tries found a path more than 0.1 eV lower, or one with no barrier, in 6, where barriers averaged 1.0 eV. Six slower ones hadn't ended, and neither search can find a mechanism that wasn't among its routes.", "On our structures, mostly of non-metals, VASP's single points repeated 133 of r²SCAN+rVV10's barriers to 0.008 eV on average (1% of their mean size), and 159 reaction energies to 0.012 eV (1%). A finer k-mesh moved such values by under 0.01 eV on average (under 1%), and by 0.17 eV at most.", "Energies are electronic ones, extrapolated to no smearing, with no zero-point, thermal or entropy terms and no spin–orbit coupling. They hold for this slab and coverage, and the slab's size wasn't varied for this case."], "reacting_bonds": {"site_and_mechanism": "the molecule's H atom bonds to the surface group's Cl atom, and the rest of the molecule stays on the surface", "bonds_to_form": ["H128–Cl126"], "bonds_to_break": ["O127–H128"], "pairs_that_the_search_drew_together": ["O127–Ga6"], "bonds_free_to_break_or_stay": ["Ga6–Cl126"]}, "outcome": "No saddle was found. The atoms were dragged into the product's bonding, and fell out of it when they were let go. So as far as it was followed, the step needs only the rise to the products apart. The rest of the way to the gas wasn't calculated.", "values": [{"quantity": "rise with no saddle", "definition": "The energy of the products apart less that of the path's start. r²SCAN+rVV10 found no saddle on the way. The other methods didn't test for one.", "eV": {"r²SCAN+rVV10": 2.47, "HSE06-D3(BJ)": 2.52, "rev-vdW-DF2": 2.23, "RPBE": 1.68, "ωB97M-V": 2.48, "r²SCAN+rVV10 on a finer k-mesh": 2.47, "r²SCAN+rVV10 in VASP": 2.48}, "agreement": "The slab's 4 methods with dispersion span 0.29 eV, or 12% of r²SCAN+rVV10's value.", "zero_point_term_to_add_eV": {"r²SCAN+rVV10": -0.18}}, {"quantity": "adsorption energy", "definition": "The energy of the path's start less that of the reactants apart. It's negative where the gas binds, before it reacts. Only places near the reacting sites were searched.", "eV": {"r²SCAN+rVV10": -1.64, "HSE06-D3(BJ)": -1.56, "rev-vdW-DF2": -1.42, "RPBE": -0.89, "ωB97M-V": -1.61, "r²SCAN+rVV10 on a finer k-mesh": -1.64, "r²SCAN+rVV10 in VASP": -1.64}, "agreement": "The slab's 4 methods with dispersion agree on the sign, and span 0.22 eV, or 13% of r²SCAN+rVV10's value. RPBE, without dispersion, has the same sign as r²SCAN+rVV10.", "zero_point_term_to_add_eV": {"r²SCAN+rVV10": 0.11}}, {"quantity": "reaction energy", "definition": "The energy of the products apart less that of the reactants apart. It's negative where the step releases energy. The surface after was relaxed from this path's end, and may not be in its lowest form.", "eV": {"r²SCAN+rVV10": 0.83, "HSE06-D3(BJ)": 0.96, "rev-vdW-DF2": 0.81, "RPBE": 0.78, "ωB97M-V": 0.87, "r²SCAN+rVV10 on a finer k-mesh": 0.83, "r²SCAN+rVV10 in VASP": 0.84}, "agreement": "The slab's 4 methods with dispersion agree on the sign, and span 0.15 eV, or 18% of r²SCAN+rVV10's value. RPBE, without dispersion, has the same sign as r²SCAN+rVV10.", "zero_point_term_to_add_eV": {"r²SCAN+rVV10": -0.07}}, {"quantity": "reaction energy to the lowest product found", "definition": "The same equation's energy, to the lowest product of a separate search over sites and conformers, which a learned potential proposed and DFT relaxed. No path to that product was calculated. This case's series take this value. In it Ga6 is bonded to N20, N17, N16 and O127; O127 is bonded to H129, Ga6 and Ga10.", "eV": {"r²SCAN+rVV10": 0.73, "HSE06-D3(BJ)": 0.87, "rev-vdW-DF2": 0.72, "RPBE": 0.76, "ωB97M-V": 0.76, "r²SCAN+rVV10 on a finer k-mesh": 0.73, "r²SCAN+rVV10 in VASP": 0.73}, "agreement": "The slab's 4 methods with dispersion agree on the sign, and span 0.15 eV, or 21% of r²SCAN+rVV10's value. RPBE, without dispersion, has the same sign as r²SCAN+rVV10."}], "states": {"about": "All of these are r²SCAN+rVV10's, unless a key names another method. An atom's number is its place in the cell, and a bonded neighbour is any atom within about 1.3 times the sum of the covalent radii, which at a saddle can be a mere contact. Energies count from the surface before the step, with any arriving gas far away. Stiff vibrations are the harmonic ones above 1300 cm⁻¹, of the atoms around the reacting bonds alone. A slab's gap and edges are those of the whole thin slab at its k-points, surface states and underside included, so they aren't the material's own. Those points omit Γ, so they can overstate even the slab's gap, and serve only to compare states. Where a molecule has no bound empty level, its LUMO is a state of its box. The dipole is the whole cell's, and is positive where its positive end is on top.", "in_order": [{"state": "the surface before the step", "is": "a minimum", "lengths_Å": {"Ga6–Cl126": 2.17}, "bonded_neighbours_Å": {"Ga6": "N17 1.94, N20 1.96, N16 1.96, Cl126 2.17", "Cl126": "Ga6 2.17"}, "bader_charges_e": {"Ga6": 1.67, "Cl126": -0.63}, "gap_eV": {"r²SCAN+rVV10": 3.22, "HSE06-D3(BJ)": 4.12}, "band_edges_from_the_vacuum_eV": {"r²SCAN+rVV10": {"highest_filled": -7.43, "lowest_empty": -4.21}, "HSE06-D3(BJ)": {"highest_filled": -7.97, "lowest_empty": -3.85}}, "dipole_e_Å": 0.46}, {"state": "the arriving gas", "is": "a molecule of H₂O", "lengths_Å": {"O127–H128": 0.96}, "stiff_vibrations_per_cm": [1642, 3812, 3915], "bonded_neighbours_Å": {"O127": "H128 0.96, H129 0.96", "H128": "O127 0.96"}, "bader_charges_e": {"O127": -1.14, "H128": 0.57}, "homo_lumo_gap_eV": {"r²SCAN+rVV10": 7.22, "HSE06-D3(BJ)": 7.97}}, {"state": "the path's start", "is": "a minimum", "energy_eV": -1.64, "lengths_Å": {"H128–Cl126": 2.1, "O127–H128": 0.99, "O127–Ga6": 3.61, "Ga6–Cl126": 2.22}, "stiff_vibrations_per_cm": [1610, 3229, 3671], "bonded_neighbours_Å": {"Ga6": "N17 1.93, N16 1.94, N20 1.94, Cl126 2.22", "Cl126": "Ga6 2.22", "O127": "H129 0.97, H128 0.99, Ga1 2.00", "H128": "O127 0.99"}, "bader_charges_e": {"Ga6": 1.66, "Cl126": -0.64, "O127": -1.22, "H128": 0.64, "sum over the atoms from the gas": 0.04}, "gap_eV": {"r²SCAN+rVV10": 3.29, "HSE06-D3(BJ)": 4.19}, "dipole_e_Å": 0.78, "other_bonds_since_the_reactants": "Ga1–O127 formed"}, {"state": "the path's end", "is": "no minimum, but the point to which the atoms were dragged", "energy_eV": 0.6, "lengths_Å": {"H128–Cl126": 1.28, "O127–H128": 2.65, "O127–Ga6": 3.48, "Ga6–Cl126": 4.63}, "other_bonds_since_the_reactants": "Ga1–O127 formed"}, {"state": "the surface after the step", "is": "a minimum", "lengths_Å": {"O127–Ga6": 3.42}, "stiff_vibrations_per_cm": [3837], "bonded_neighbours_Å": {"Ga6": "N16 1.86, N17 1.87, N20 1.90", "O127": "H129 0.96, Ga1 1.80"}, "bader_charges_e": {"Ga6": 1.61, "O127": -1.24}, "gap_eV": {"r²SCAN+rVV10": 3.2, "HSE06-D3(BJ)": 4.1}, "band_edges_from_the_vacuum_eV": {"r²SCAN+rVV10": {"highest_filled": -7.14, "lowest_empty": -3.94}, "HSE06-D3(BJ)": {"highest_filled": -7.68, "lowest_empty": -3.58}}, "dipole_e_Å": 0.63, "other_bonds_since_the_reactants": "Ga1–O127 formed"}, {"state": "the leaving gas", "is": "a molecule of HCl", "lengths_Å": {"H128–Cl126": 1.28}, "stiff_vibrations_per_cm": [2973], "bonded_neighbours_Å": {"Cl126": "H128 1.28", "H128": "Cl126 1.28"}, "bader_charges_e": {"Cl126": -0.29, "H128": 0.29}, "homo_lumo_gap_eV": {"r²SCAN+rVV10": 7.77, "HSE06-D3(BJ)": 8.29}}]}, "structures": {"about": "Positions in Å of the reacting groups and the atoms that hold them, with the vacuum along +z. The slab is periodic in its plane, so two bonded atoms may be printed a cell apart. The minima and saddles are r²SCAN+rVV10's.", "the path's start": "Ga1 3.66 -0.01 16.26; Ga6 3.65 3.17 16.37; N16 4.60 1.59 15.77; N17 1.82 3.18 15.77; N20 4.60 4.75 15.77; Cl126 3.67 3.12 18.60; O127 3.56 0.09 18.26; H128 3.60 1.03 18.56; H129 2.74 -0.30 18.60", "the surface after the step": "Ga1 3.65 0.00 16.43; Ga6 3.66 3.13 16.07; N16 4.63 1.58 15.73; N17 1.81 3.17 15.77; N20 4.60 4.76 15.78; O127 3.70 0.44 18.18; H129 3.15 -0.09 18.76"}, "run_times": ["relaxations with the learned potential PET-MAD and D3(BJ) (126 atoms): 16 s on 8 vCPUs (AMD EPYC).", "search for the step's paths with the learned potential PET-MAD and D3(BJ), 2 runs (129 atoms): 714 to 764 s each on 16 vCPUs (AMD EPYC, Intel Xeon).", "r²SCAN+rVV10 relaxation in our DFT code, with the learned potential PET-MAD choosing the steps, 10 runs (126 to 129 atoms): 57 to 219 s each on 16 vCPUs (AMD EPYC, Intel Xeon).", "r²SCAN+rVV10 single point in our DFT code, with a search for lower electronic states, 14 runs (126 to 129 atoms): 137 to 455 s each on 16 vCPUs (AMD EPYC, AMD EPYC 9755, Intel Xeon).", "r²SCAN+rVV10 relaxation of a molecule in our DFT code, with the learned potential PET-MAD choosing the steps, 2 runs (2 to 3 atoms): 18 to 20 s each on 8 vCPUs (AMD EPYC).", "r²SCAN+rVV10 single point of a molecule in our DFT code, with a search for lower electronic states, 4 runs (2 to 3 atoms): 16 to 30 s each on 8 vCPUs (AMD EPYC, Intel Xeon).", "r²SCAN+rVV10 search for saddles and their ends in our DFT code, with the learned potential PET-MAD choosing the steps (129 atoms): 1,835 s on 16 vCPUs (AMD EPYC).", "search for the lowest product with the learned potential PET-MAD and D3(BJ), 2 runs (129 atoms): 226 to 298 s each on 16 vCPUs (AMD EPYC).", "rev-vdW-DF2 single point in our DFT code, with a search for lower electronic states, 2 runs (126 to 127 atoms): 115 to 212 s each on 16 vCPUs (Intel Xeon).", "RPBE single point in our DFT code, with a search for lower electronic states, 2 runs (126 to 127 atoms): 93 to 205 s each on 16 vCPUs (AMD EPYC, AMD EPYC 9755).", "HSE06-D3(BJ) single point in our DFT code, with a search for lower electronic states (127 atoms): 32 s on one H100.", "ωB97M-V single point in our DFT code, with a search for lower electronic states (127 atoms): 83 s on one H100.", "rev-vdW-DF2 single point of a molecule in our DFT code, with a search for lower electronic states, 2 runs (2 to 3 atoms): 19 to 28 s each on 8 vCPUs (AMD EPYC, Intel Xeon).", "RPBE single point of a molecule in our DFT code, with a search for lower electronic states, 2 runs (2 to 3 atoms): 12 to 16 s each on 8 vCPUs (AMD EPYC, Intel Xeon).", "HSE06-D3(BJ) single point of a molecule in our DFT code, with a search for lower electronic states, 2 runs (2 to 3 atoms): 17 to 28 s each on 8 vCPUs (AMD EPYC, Intel Xeon).", "ωB97M-V single point of a molecule in our DFT code, with a search for lower electronic states, 2 runs (2 to 3 atoms): 56 to 63 s each on 8 vCPUs (AMD EPYC 9755, Intel Xeon).", "HSE06-D3(BJ) single point in our DFT code, with a search for lower electronic states (126 atoms): 2,671 s on 16 vCPUs (Intel Xeon).", "ωB97M-V single point in our DFT code, with a search for lower electronic states (126 atoms): 6,039 s on 16 vCPUs (AMD EPYC 9755).", "rev-vdW-DF2 single points on 2 structures in our DFT code, with a search for lower electronic states (129 atoms): 187 s on 16 vCPUs (AMD EPYC).", "RPBE single points on 2 structures in our DFT code, with a search for lower electronic states (129 atoms): 152 s on 16 vCPUs (AMD EPYC).", "HSE06-D3(BJ) single points on 2 structures in our DFT code, with a search for lower electronic states (129 atoms): 53 s on one H100.", "ωB97M-V single points on 2 structures in our DFT code, with a search for lower electronic states (129 atoms): 136 s on one H100.", "r²SCAN+rVV10 single points on 2 structures in our DFT code, with a search for lower electronic states (129 atoms): 1,474 s on 16 vCPUs (Intel Xeon).", "r²SCAN+rVV10 force constants by finite differences in our DFT code, 3 runs (126 to 129 atoms): 712 to 966 s each on 16 vCPUs (AMD EPYC, Intel Xeon 6975P-C).", "r²SCAN+rVV10 force constants by finite differences in our DFT code, 2 runs (2 to 3 atoms): 47 to 53 s each on 8 vCPUs (AMD EPYC, Intel Xeon)."]}